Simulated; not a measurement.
{"material": "amorphous Hf₅₃Zr₄₇ oxide", "family": "optical oxide films and glasses", "design": {"base": "Hf", "second": "Zr", "second_percent": 47, "third": null, "third_percent": 0, "fourth": null, "fourth_percent": 0}, "nominal_atomic_percent": {"Hf": 17.67, "O": 66.67, "Zr": 15.67}, "method": "One cell of this glass, which learned potentials quenched from the melt and DFT then relaxed. One cell's values scatter about the glass's. Springs kept the hot anions from pairing. So fast a quench leaves more disorder than a real glass has, and the composition may really crystallise or unmix. VASP then calculated the cells in r²SCAN+rVV10 at one k-point, without spin. A cell counts as relaxed if no force is over 0.15 eV/Å. A learned potential proposes how the ions follow a strain or a field, and directions in which it slides are pinned. That can leave one cell's modulus a fifth too high. The moduli are Voigt's averages, an upper bound. Neighbours are counted within 1.32 times the cation's usual distance to its three nearest anions, and their means are over the cations. The mean bond length averages each kind of bond's median. The formation energy is from the elements' crystals and molecules, whose runs had their own cutoff and k-meshes, with no correction. The electrons' responses are plain r²SCAN's. The spectrum is of independent electrons on a finer mesh, with the empty bands raised by HSE06's shift. Tauc's line is fitted where α is 30,000 to 200,000 per cm, and no gap is given where it ends well below the cells' lowest transitions. The index is at 633 nm, from ε∞ in a finite field, with that spectrum's dispersion.", "check_against_measurements": {"summary": "Against measurements on dense films and bulk glasses of oxides and oxynitrides, this method's mean error, and its root-mean-square error in a change, were: density 1% low and 5% (45 cases); Young's modulus 18% low and 21% (29 cases); index 1% high and 3% (34 cases); dielectric constant κ 3% low and 37% (76 cases); Tauc gap 13% low and 23% (31 cases, and 1 with no value). Over amorphous materials of all sorts, they were 1% high and 2% for 50 bond lengths, and 1% high and 13% for 53 coordination numbers. No formation energy or thermal conductivity was compared.", "properties": {"density": {"bar": "met", "least_change_taken_as_resolved": "12%"}, "Young's modulus": {"bar": "missed, with an error in a change of 21% (23% among films), against a bar of 11% and 64% for predicting no change", "least_change_taken_as_resolved": "26%"}, "refractive index": {"bar": "missed, with an error in a change of 4.1% among films, against a bar of 3.5% and 19% for predicting no change", "least_change_taken_as_resolved": "7%"}, "dielectric constant κ": {"bar": "missed, with an error in a change of 37% (45% among films), against a bar of 15% and 90% for predicting no change", "least_change_taken_as_resolved": "57%"}, "Tauc gap": {"bar": "missed, with an error in a change of 23%, against a bar of 9% and 39% for predicting no change", "least_change_taken_as_resolved": "26%"}, "mean bond length": {"bar": "missed, with an error in a change of 2.7% among films, against a bar of 2% and 22% for predicting no change", "least_change_taken_as_resolved": "4%"}, "mean coordination number": {"bar": "missed, with an error in a change of 13% (15% among films), against a bar of 10% and 69% for predicting no change", "least_change_taken_as_resolved": "17%"}}}, "known_limit": "In the comparison with measurements, five of nine films with much La or Zr had a calculated κ of 1.6 to 1.8 times the measured one, though two of LaLuO₃ had a third too little. So a rise in κ that comes from adding either may not be real.", "atoms_in_the_cell": {"Hf": 18, "O": 68, "Zr": 16}, "density_g_per_cm3": 7.432, "youngs_modulus_gpa": 147.447, "mean_coordination": 6.441, "mean_bond_length_angstrom": 2.115, "formation_energy_ev_per_atom": -3.691, "bulk_modulus_gpa": 143.306, "shear_modulus_gpa": 55.493, "failures": [], "structure_from_the_learned_potential": {"cubic_cell_side_angstrom": 10.899, "positions_angstrom": {"Hf": [[1.354, 6.152, 7.658], [5.147, 7.193, 4.519], [3.154, 8.623, 10.321], [0.572, 1.533, 5.465], [10.608, 9.984, 2.721], [8.946, 7.257, 2.781], [0.37, 6.802, 0.372], [10.826, 9.726, 7.497], [3.013, 10.728, 7.269], [9.171, 3.492, 6.799], [9.029, 3.645, 1.245], [3.371, 5.256, 9.95], [5.836, 1.728, 1.839], [9.644, 6.459, 5.703], [7.959, 0.094, 0.081], [6.51, 3.013, 9.501], [5.356, 7.877, 8.264], [8.811, 9.531, 5.135]], "O": [[7.288, 6.99, 1.728], [1.008, 5.541, 9.638], [7.202, 6.793, 8.873], [2.725, 4.315, 3.406], [10.202, 5.344, 7.537], [2.768, 10.661, 10.827], [9.466, 5.654, 0.897], [5.211, 2.098, 10.783], [6.732, 9.395, 8.041], [0.954, 6.18, 5.639], [3.401, 1.504, 8.605], [4.93, 6.858, 2.286], [3.241, 6.86, 8.654], [5.314, 7.125, 6.471], [2.673, 1.859, 6.135], [4.985, 0.31, 6.678], [7.168, 4.551, 0.041], [5.629, 8.917, 3.586], [10.63, 3.208, 2.172], [5.288, 3.496, 2.796], [9.753, 10.026, 9.317], [7.064, 10.395, 5.453], [4.851, 4.233, 8.981], [9.822, 3.679, 10.178], [10.454, 8.101, 1.752], [3.94, 9.388, 8.562], [10.461, 3.344, 5.16], [3.531, 9.258, 5.711], [9.267, 10.822, 6.755], [7.751, 2.284, 5.983], [9.327, 8.205, 7.055], [1.384, 10.533, 8.597], [1.035, 0.194, 1.653], [2.37, 4.336, 7.822], [1.225, 10.516, 6.087], [7.972, 3.968, 8.419], [7.753, 3.982, 2.794], [3.159, 6.985, 4.149], [10.853, 2.413, 7.509], [8.208, 4.884, 5.686], [7.513, 9.043, 10.778], [7.544, 1.076, 9.236], [6.115, 5.536, 4.064], [5.891, 2.313, 7.758], [9.933, 5.795, 3.793], [3.436, 0.368, 3.984], [4.328, 4.935, 0.846], [10.233, 0.25, 4.316], [1.042, 5.779, 2.081], [2.588, 6.778, 0.379], [4.789, 3.439, 5.459], [10.596, 8.409, 4.784], [9.751, 7.167, 9.753], [5.099, 7.783, 10.4], [2.391, 3.587, 10.463], [1.63, 9.252, 3.303], [3.699, 1.56, 1.829], [6.278, 10.685, 1.351], [9.702, 10.819, 0.93], [7.697, 2.012, 0.915], [8.66, 9.348, 3.073], [5.785, 1.384, 3.873], [1.241, 8.135, 7.227], [1.512, 2.26, 3.9], [1.103, 8.626, 10.539], [8.145, 7.536, 4.748], [3.9, 9.037, 1.345], [0.955, 1.675, 10.219]], "Zr": [[0.588, 4.255, 3.559], [0.509, 10.648, 10.533], [1.77, 8.243, 5.104], [3.987, 3.027, 7.328], [5.932, 8.548, 1.289], [6.117, 5.202, 1.86], [3.052, 5.96, 2.264], [5.131, 10.476, 4.787], [2.837, 10.51, 2.208], [3.589, 2.492, 3.978], [0.657, 3.361, 9.218], [7.005, 0.611, 7.219], [6.756, 3.664, 4.628], [3.177, 1.741, 10.61], [8.632, 5.473, 9.686], [8.364, 8.48, 8.945]]}}, "structure_relaxed_by_dft": {"cubic_cell_side_angstrom": 10.877, "positions_angstrom": {"Hf": [[1.352, 6.132, 7.645], [5.171, 7.178, 4.498], [3.144, 8.61, 10.292], [0.58, 1.54, 5.462], [10.586, 9.959, 2.729], [8.931, 7.241, 2.769], [0.373, 6.793, 0.367], [10.802, 9.722, 7.499], [3.004, 10.709, 7.263], [9.149, 3.486, 6.789], [9.016, 3.629, 1.231], [3.36, 5.245, 9.93], [5.842, 1.708, 1.823], [9.603, 6.448, 5.689], [7.96, 0.085, 0.067], [6.499, 3.017, 9.489], [5.348, 7.855, 8.249], [8.78, 9.517, 5.127]], "O": [[7.279, 6.971, 1.713], [0.987, 5.528, 9.618], [7.189, 6.781, 8.848], [2.729, 4.324, 3.392], [10.16, 5.346, 7.525], [2.759, 10.635, 10.822], [9.462, 5.646, 0.872], [5.206, 2.084, 10.758], [6.702, 9.374, 8.021], [0.962, 6.144, 5.624], [3.397, 1.498, 8.603], [4.93, 6.848, 2.287], [3.225, 6.841, 8.619], [5.31, 7.103, 6.449], [2.641, 1.85, 6.148], [4.959, 0.343, 6.667], [7.171, 4.536, 0.045], [5.617, 8.916, 3.564], [10.622, 3.218, 2.162], [5.283, 3.475, 2.778], [9.719, 10.029, 9.32], [7.032, 10.362, 5.453], [4.844, 4.226, 8.968], [9.794, 3.649, 10.146], [10.441, 8.09, 1.746], [3.936, 9.37, 8.546], [10.442, 3.344, 5.155], [3.514, 9.247, 5.717], [9.226, 10.805, 6.764], [7.747, 2.272, 5.972], [9.299, 8.206, 7.014], [1.394, 10.503, 8.597], [1.042, 0.206, 1.674], [2.362, 4.316, 7.829], [1.208, 10.492, 6.084], [7.953, 3.964, 8.393], [7.749, 3.967, 2.783], [3.173, 6.981, 4.151], [10.828, 2.4, 7.49], [8.191, 4.869, 5.666], [7.498, 9.017, 10.743], [7.527, 1.08, 9.218], [6.103, 5.508, 4.044], [5.887, 2.324, 7.737], [9.907, 5.78, 3.787], [3.407, 0.379, 3.997], [4.32, 4.931, 0.842], [10.2, 0.245, 4.323], [1.035, 5.788, 2.087], [2.578, 6.767, 0.367], [4.779, 3.419, 5.437], [10.562, 8.374, 4.743], [9.74, 7.174, 9.714], [5.079, 7.745, 10.366], [2.376, 3.587, 10.464], [1.634, 9.227, 3.301], [3.702, 1.552, 1.828], [6.277, 10.655, 1.331], [9.686, 10.789, 0.955], [7.695, 2.001, 0.9], [8.631, 9.323, 3.062], [5.778, 1.363, 3.853], [1.207, 8.115, 7.211], [1.507, 2.264, 3.889], [1.095, 8.602, 10.493], [8.105, 7.516, 4.732], [3.89, 9.001, 1.34], [0.952, 1.662, 10.2]], "Zr": [[0.589, 4.262, 3.565], [0.51, 10.621, 10.536], [1.76, 8.218, 5.095], [3.988, 3.007, 7.306], [5.924, 8.529, 1.288], [6.103, 5.185, 1.848], [3.045, 5.973, 2.263], [5.108, 10.46, 4.785], [2.84, 10.478, 2.215], [3.583, 2.497, 3.943], [0.661, 3.344, 9.201], [6.997, 0.621, 7.209], [6.748, 3.643, 4.605], [3.17, 1.742, 10.603], [8.638, 5.465, 9.65], [8.344, 8.468, 8.916]]}}, "run_times": ["melt and quench on the learned potential PET-MAD-S 1.6 (with VASP's single points, to correct its pressure), 4 runs (102 atoms): 6,492 to 8,487 s each on 4 vCPUs (AMD EPYC, Intel Xeon).", "r²SCAN+rVV10 relaxation in VASP, 6 runs (102 atoms): 265 to 737 s each on 16 vCPUs (AMD EPYC, Intel Xeon).", "r²SCAN response to a field in VASP, 4 runs (102 atoms): 1,062 to 2,627 s each on 16 vCPUs (AMD EPYC, Intel Xeon).", "r²SCAN+rVV10 force constants in VASP, 4 runs (102 atoms): 461 to 598 s each on 16 vCPUs (Intel Xeon).", "r²SCAN+rVV10 elastic constants in VASP, 6 runs (102 atoms): 840 to 8,031 s each on 16 vCPUs (AMD EPYC, Intel Xeon).", "HSE06 levels in VASP, 4 runs (102 atoms): 199 to 221 s each on 16 vCPUs (AMD EPYC).", "r²SCAN optical spectrum in VASP, 4 runs (102 atoms): 927 to 1,144 s each on 16 vCPUs (AMD EPYC).", "melt and quench on the learned potential PET-MAD-S 1.6, 2 runs (102 atoms): 3,666 to 9,513 s each on 4 vCPUs (AMD EPYC, Intel Xeon)."]}